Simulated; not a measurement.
{"title": "On bare β-Ga₂O₃(010), one Ga atom takes 3 Cl and then 2 NH₃", "sort": "ligand addition", "process": "A model of a step in thermal atomic layer etching. Materials and reagents are varied systematically, so this pair needn't be a known or workable etch.", "surface": "bare β-Ga₂O₃(010). The reacting atom is one of the top Ga atoms, chosen for its low coordination. It starts with 3 O as neighbours.", "notation": "Each energy is that of its equation's right side less the left, so it's negative where energy is released. What isn't in square brackets is a gas.", "series": [{"series": "On oxides, a metal atom takes 3 Cl and then 2 NH₃", "what_changes": "the surface", "here": "bare β-Ga₂O₃(010)"}, {"series": "On bare β-Ga₂O₃(010), one Ga atom takes 3 Cl and then 2 of a neutral base", "what_changes": "the ligand", "here": "NH₃"}, {"series": "On bare β-Ga₂O₃(010), one Ga atom takes 3 Cl and then one NH₃ after another", "what_changes": "their number", "here": 2}], "method": {"slab": "The slab was cut from the bulk crystal, with 6 planes, of which the lowest 2 are held. Its back is bare and relaxed. For this record DFT relaxed all but the 40 held atoms of the slab's 120 (Ga₄₈O₇₂), in a periodic cell of 11.59 by 12.21 Å at 104° (1.37 nm²) that is 27.5 Å high.", "dft": "Plane-wave PAW DFT in our DFT code, with a cutoff of 570 eV (around which the plane waves fade out), the Γ point alone, Gaussian smearing of 0.02 eV and a dipole correction. Each gas is one molecule in a box, at the same cutoff. Structures were converged on r²SCAN+rVV10's own forces, to 0.03 eV/Å unless a doubt says otherwise, by our optimiser, in which a learned potential only chooses the next point. Each energy is then a single point with a search for lower electronic states, magnetic ones included. The values in HSE06-D3(BJ), rev-vdW-DF2, RPBE and ωB97M-V are such single points on r²SCAN+rVV10's structures, and not those methods' own minima or saddles. RPBE has no dispersion term, so can put a state that dispersion binds, as it does a large adsorbed molecule, far too high.", "search": "Each changed surface was searched with the potential PET-MAD-S 1.6, learned from r²SCAN without spin, with D3(BJ) added, in 576 to 864 relaxations from random starts, short hot dynamics, ligands placed anew, hops of anions and hops of protons. Only forms in which every ligand is whole and bonded to the reacting atom, and no other metal atom has moved by over 1.6 Å, were counted. Those counts include a deeper search, from new starts and with more moves of anions, for the surface with 3 Cl and 1 NH₃ on its Ga atom and 3 H on its O atoms, the surface with 3 Cl and 2 NH₃ on its Ga atom and 3 H on its O atoms and the surface without its Ga atom and with 3 H in its place. Some of its starts had the Cl and OH where other ligands' searches had put them. The vacancy was also searched without the limit on moves, which gained 0.1 eV at most. Molecules' shapes and spins were searched with the learned potential OrbMol-v2. DFT relaxed the lowest one or few of each, and its own lowest is given. A lower form may exist.", "crystal": "The bulk crystal is Ga₂O₃ in the space group C2/m, relaxed in r²SCAN+rVV10, with a 7×7×4 mesh of k-points."}, "known_errors": ["This sort of step hasn't been checked against measurements on surfaces.", "A search with twice the effort and another seed led DFT to a form of one of the changed surfaces over 0.1 eV lower in 11 of 46 repeated cases (by up to 1.33 eV). Those repeats were made without any deeper search. On halides, slabs with 1.5 to 2.1 times the atoms changed 12 cases' energies by 0.076 eV on average (2.1% of their mean size), and by at most 0.22. VASP, on the same structures and where it found the same total moments, changed 26 cases' energies by 0.035 eV on average (1.3% of their mean size), and by at most 0.18. A finer k-mesh changed 24 cases' energies by 0.007 eV on average (0.2% of their mean size), and by at most 0.08.", "With two or more ligands on the atom, one search alone can miss a far lower form. ", "Molecules and crystals passed our check of the changes between like cases, against measured or tabulated enthalpies, which include the vibrations that these energies lack. r²SCAN+rVV10's mean errors, with their shares of the enthalpies' mean size, were 0.17 eV (5%) for 19 sublimations of halides, 0.10 eV (9%) for 13 gaseous dimers and adducts, 0.31 eV (33%) for 9 gas reactions that each exchange two to four F for Cl (half of it from InF₃ alone) and 0.33 eV (35%) for 4 reactions that form gaseous acetylacetonates. In the first two groups its values mostly lie above the enthalpies. On r²SCAN+rVV10's structures the four shares were 4, 8, 50 and 52% in HSE06-D3(BJ); 11, 10, 39 and 46% in rev-vdW-DF2; 43, 42, 41 and 53% in RPBE; 4, 5, 35 and 24% in ωB97M-V.", "Energies are electronic ones, extrapolated to no smearing, with no zero-point, thermal or entropy terms and no spin–orbit coupling. They hold for this slab and coverage, and the slab's size wasn't varied for this case.", "These are differences between minima. No barrier was calculated, nor any decomposition of the ligands, and each gas is the one written molecule, though some would condense or form larger ones."], "values": [{"quantity": "energy to take up the last ligand", "definition": "[the surface with 3 Cl and 1 NH₃ on its Ga atom and 3 H on its O atoms] + NH₃ → [the surface with 3 Cl and 2 NH₃ on its Ga atom and 3 H on its O atoms]", "eV": {"r²SCAN+rVV10": -1.06, "HSE06-D3(BJ)": -0.97, "rev-vdW-DF2": -0.91, "RPBE": -0.37, "ωB97M-V": -0.99}, "agreement": "The 4 methods with dispersion agree on the sign, and span 0.15 eV, or 14% of r²SCAN+rVV10's value. RPBE, without dispersion, has the same sign as r²SCAN+rVV10."}, {"quantity": "energy for the atom to leave with its ligands", "definition": "[the surface with 3 Cl and 2 NH₃ on its Ga atom and 3 H on its O atoms] → [the surface without its Ga atom and with 3 H in its place] + GaCl₃(NH₃)₂", "eV": {"r²SCAN+rVV10": 3.46, "HSE06-D3(BJ)": 3.51, "rev-vdW-DF2": 2.97, "RPBE": 1.24, "ωB97M-V": 3.37}, "agreement": "The 4 methods with dispersion agree on the sign, and span 0.54 eV, or 16% of r²SCAN+rVV10's value. RPBE, without dispersion, has the same sign as r²SCAN+rVV10."}, {"quantity": "energy of the whole removal from this site", "definition": "[the starting surface] + 3 HCl + 2 NH₃ → [the surface without its Ga atom and with 3 H in its place] + GaCl₃(NH₃)₂", "eV": {"r²SCAN+rVV10": -6.13, "HSE06-D3(BJ)": -6.07, "rev-vdW-DF2": -5.64, "RPBE": -5.34, "ωB97M-V": -6.0}, "agreement": "The 4 methods with dispersion agree on the sign, and span 0.49 eV, or 8% of r²SCAN+rVV10's value. RPBE, without dispersion, has the same sign as r²SCAN+rVV10."}, {"quantity": "energy of the whole removal from the bulk crystal", "definition": "[one Ga atom's share of the bulk crystal] + 3 HCl + 2 NH₃ → GaCl₃(NH₃)₂ + 1.5 H₂O", "eV": {"r²SCAN+rVV10": -2.15, "HSE06-D3(BJ)": -2.2, "rev-vdW-DF2": -2.11, "RPBE": -2.42, "ωB97M-V": -2.06}, "agreement": "The 4 methods with dispersion agree on the sign, and span 0.14 eV, or 7% of r²SCAN+rVV10's value. RPBE, without dispersion, has the same sign as r²SCAN+rVV10."}], "notes": ["In the search for the surface with 3 Cl and 1 NH₃ on its Ga atom and 3 H on its O atoms, the learned potential met a form 0.87 eV below its own lowest, in which a ligand was no longer bonded to the reacting atom, and which DFT didn't calculate. That form was passed over, so the state may be metastable.", "With 3 Cl and 1 NH₃, 1 of the surface's own O has changed site. That state's energy includes this, on which the methods can differ much.", "With 3 Cl and 1 NH₃, the Ga atom has moved 2.5 Å from its site, and is already partly removed.", "In the search for the surface with 3 Cl and 2 NH₃ on its Ga atom and 3 H on its O atoms, the learned potential met a form 0.89 eV below its own lowest, in which a ligand broke up or bonded to another atom than a metal's, and which DFT didn't calculate. That form was passed over, so the state may be metastable.", "With 3 Cl and 2 NH₃, 1 of the surface's own O has changed site. That state's energy includes this, on which the methods can differ much.", "With 3 Cl and 2 NH₃, the Ga atom has moved 2.7 Å from its site, and is already partly removed.", "Around the vacancy, 1 of the surface's own O has changed site. That state's energy includes this, on which the methods can differ much."], "states": {"about": "All of these are r²SCAN+rVV10's, unless a key names another method. An atom's number is its place in the cell, and a bonded neighbour is any atom within about 1.3 times the sum of the covalent radii. A slab's gap and edges are those of the whole thin slab at its k-points, surface states and underside included, so they aren't the material's own. Where a molecule has no bound empty level, its LUMO is a state of its box. The dipole is the whole cell's, and is positive where its positive end is on top. Numbers differ from state to state. Positions are those of the reacting atom, its ligands and their bonded neighbours, or of the atoms around a vacancy, with the vacuum along +z.", "each": [{"state": "the starting surface", "formula": "Ga₄₈O₇₂", "bonded_neighbours_Å": {"Ga104": "O111 1.73, O116 1.79, O98 1.83"}, "bonds_that_tie_it_to_the_surface_Å": {"Ga104": [1.73, 1.79, 1.83]}, "bader_charges_e": {"Ga104": 1.85}, "gap_eV": {"r²SCAN+rVV10": 1.92, "HSE06-D3(BJ)": 3.11}, "band_edges_from_the_vacuum_eV": {"r²SCAN+rVV10": {"highest_filled": -6.41, "lowest_empty": -4.48}, "HSE06-D3(BJ)": {"highest_filled": -7.19, "lowest_empty": -4.08}}, "dipole_e_Å": 0.0, "positions_Å": "O98 4.44 11.78 12.22; Ga104 4.29 10.41 13.43; O111 2.68 9.92 13.80; O116 5.84 9.57 13.76"}, {"state": "the surface with 3 Cl and 1 NH₃ on its Ga atom and 3 H on its O atoms", "formula": "Ga₄₈NH₆O₇₂Cl₃", "other_starts_relaxed_by_dft_lie_higher_by_eV": [0.03, 0.06, 0.07], "bonded_neighbours_Å": {"Ga104": "O116 1.82, N127 2.01, Cl125 2.15, Cl121 2.44, Cl123 2.51", "H122": "O118 1.03", "H124": "O98 0.99", "H126": "O111 0.97"}, "bonds_that_tie_it_to_the_surface_Å": {"Ga104": [1.82]}, "ligands'_bonds_to_metal_atoms_Å": ["Cl: Cl121–Ga102 2.25, Cl121–Ga104 2.44", "Cl: Cl123–Ga104 2.51, Cl123–Ga108 2.36", "Cl: Cl125–Ga104 2.15", "NH₃: N127–Ga104 2.01"], "rise_from_its_starting_place_Å": 2.07, "bader_charges_e": {"Ga104": 1.78, "Cl121": -0.61, "Cl123": -0.65, "Cl125": -0.6, "N127": -1.18, "sum over the ligands": -1.69}, "gap_eV": {"r²SCAN+rVV10": 2.0, "HSE06-D3(BJ)": 3.19}, "dipole_e_Å": 0.15}, {"state": "the surface with 3 Cl and 2 NH₃ on its Ga atom and 3 H on its O atoms", "formula": "Ga₄₈N₂H₉O₇₂Cl₃", "other_starts_relaxed_by_dft_lie_higher_by_eV": [0.0, 0.18], "bonded_neighbours_Å": {"Ga104": "O116 1.94, N127 2.06, N131 2.07, Cl125 2.24, Cl123 2.45, Cl121 2.50", "H122": "O118 1.02", "H124": "O98 1.00", "H126": "O111 0.97"}, "bonds_that_tie_it_to_the_surface_Å": {"Ga104": [1.94]}, "ligands'_bonds_to_metal_atoms_Å": ["Cl: Cl121–Ga102 2.23, Cl121–Ga104 2.50", "Cl: Cl123–Ga104 2.45, Cl123–Ga108 2.32", "Cl: Cl125–Ga104 2.24", "NH₃: N127–Ga104 2.06", "NH₃: N131–Ga104 2.07"], "rise_from_its_starting_place_Å": 2.28, "bader_charges_e": {"Ga104": 1.82, "Cl121": -0.62, "Cl123": -0.62, "Cl125": -0.67, "N127": -1.16, "N131": -1.18, "sum over the ligands": -1.64}, "gap_eV": {"r²SCAN+rVV10": 2.0, "HSE06-D3(BJ)": 3.19}, "band_edges_from_the_vacuum_eV": {"r²SCAN+rVV10": {"highest_filled": -6.42, "lowest_empty": -4.42}, "HSE06-D3(BJ)": {"highest_filled": -7.24, "lowest_empty": -4.04}}, "dipole_e_Å": -0.01, "positions_Å": "O98 4.49 11.82 12.23; Ga102 7.23 13.13 13.77; Ga104 5.78 10.08 15.71; Ga108 5.67 7.93 13.51; O111 11.58 11.93 14.87; O116 6.16 9.70 13.84; O118 6.01 6.02 13.71; Cl121 7.15 12.17 15.79; H122 7.00 5.92 13.92; Cl123 4.51 8.00 15.51; H124 5.46 11.74 12.42; Cl125 5.25 10.36 17.87; H126 11.04 12.67 15.20; N127 4.13 11.17 15.14; H128 4.00 11.15 14.12; H129 4.16 12.16 15.39; H130 3.32 10.76 15.60; N131 7.56 9.15 16.20; H132 8.22 9.37 15.43; H133 7.46 8.14 16.30; H134 7.89 9.51 17.08"}, {"state": "NH₃", "formula": "NH₃", "bader_charges_e": {"N1": -1.05}}, {"state": "the surface without its Ga atom and with 3 H in its place", "formula": "Ga₄₇H₃O₇₂", "other_starts_relaxed_by_dft_lie_higher_by_eV": [0.09, 0.23], "bonded_neighbours_Å": {"H120": "O98 0.98", "H121": "O110 0.97", "H122": "O115 0.97", "O98": "H120 0.98, Ga64 1.88, Ga88 1.96", "O115": "H122 0.97, Ga107 1.87, Ga86 2.17", "Ga85": "O99 1.89, O71 1.91, O93 1.95, O75 1.95, O114 1.97", "Ga88": "O109 1.82, O70 1.94, O98 1.96, O96 1.98, O113 2.21", "Ga86": "O111 1.84, O72 1.92, O94 2.00, O100 2.02, O115 2.17", "Ga101": "O109 1.77, O112 1.84, O99 1.89, O110 1.98", "O110": "H121 0.97, Ga103 1.92, Ga101 1.98", "Ga103": "O111 1.78, O97 1.87, O114 1.88, O110 1.92"}, "gap_eV": {"r²SCAN+rVV10": 1.98, "HSE06-D3(BJ)": 3.16}, "dipole_e_Å": 0.21, "positions_Å": "Ga85 4.27 -1.89 12.07; Ga86 -1.05 -1.86 12.46; Ga88 6.83 1.89 12.49; O98 7.34 0.01 12.24; Ga101 4.10 1.10 13.76; Ga103 1.73 -1.05 13.75; O110 2.80 0.09 14.86; O115 -2.55 -2.35 13.94; H120 8.28 -0.10 12.50; H121 2.26 0.84 15.15; H122 -1.97 -2.25 14.71"}, {"state": "GaCl₃(NH₃)₂", "formula": "GaN₂H₆Cl₃", "bonded_neighbours_Å": {"Ga1": "N5 2.13, N9 2.13, Cl2 2.20, Cl3 2.20, Cl4 2.20"}, "bader_charges_e": {"Ga1": 1.73, "Cl2": -0.66, "Cl3": -0.66, "Cl4": -0.66, "N5": -1.11, "N9": -1.11}, "homo_lumo_gap_eV": {"r²SCAN+rVV10": 6.19, "HSE06-D3(BJ)": 6.71}, "positions_Å": "Ga1 7.47 7.98 9.03; Cl2 6.31 6.12 8.81; Cl3 6.42 9.89 9.36; Cl4 9.67 7.94 8.91; N5 7.37 8.29 6.92; H6 6.40 8.36 6.63; H7 7.81 7.52 6.43; H8 7.84 9.15 6.67; N9 7.57 7.67 11.13; H10 6.64 7.66 11.53; H11 8.10 8.42 11.57; H12 8.03 6.79 11.33"}, {"state": "HCl", "formula": "HCl", "bonded_neighbours_Å": {"H1": "Cl2 1.28"}, "bader_charges_e": {"H1": 0.29, "Cl2": -0.29}}, {"state": "H₂O", "formula": "H₂O", "bonded_neighbours_Å": {"H1": "O2 0.96"}, "bader_charges_e": {"H1": 0.57, "O2": -1.14}}]}, "run_times": ["r²SCAN+rVV10 relaxation in our DFT code, with the learned potential PET-MAD choosing the steps, 14 runs (120 to 134 atoms): 57 to 155 s each on 16 vCPUs (AMD EPYC, Intel Xeon).", "r²SCAN+rVV10 single point in our DFT code, with a search for lower electronic states, 14 runs (120 to 134 atoms): 66 to 192 s each on 16 vCPUs (AMD EPYC, Intel Xeon).", "search for low forms with the learned potential PET-MAD and D3(BJ), 22 runs (122 to 150 atoms): 727 to 3,601 s each on 16 vCPUs (AMD EPYC, Intel Xeon).", "search for low forms with the learned potential PET-MAD and D3(BJ) (120 atoms): 2,287 s on 32 vCPUs (AMD EPYC).", "rev-vdW-DF2 single point in our DFT code, with a search for lower electronic states, 5 runs (120 to 134 atoms): 42 to 89 s each on 16 vCPUs (AMD EPYC, Intel Xeon).", "RPBE single point in our DFT code, with a search for lower electronic states, 5 runs (120 to 134 atoms): 30 to 122 s each on 16 vCPUs (AMD EPYC, Intel Xeon).", "HSE06-D3(BJ) single point in our DFT code, with a search for lower electronic states, 2 runs (120 to 122 atoms): 12 to 14 s each on one H200.", "ωB97M-V single point in our DFT code, with a search for lower electronic states, 2 runs (120 to 122 atoms): 27 to 41 s each on one H200.", "HSE06-D3(BJ) single point in our DFT code, with a search for lower electronic states, 2 runs (130 to 134 atoms): 342 to 598 s each on 16 vCPUs (Intel Xeon).", "ωB97M-V single point in our DFT code, with a search for lower electronic states, 2 runs (130 to 134 atoms): 1,147 to 1,197 s each on 16 vCPUs (Intel Xeon).", "search for a molecule's low forms with the learned potential OrbMol-v2, 4 runs (2 to 12 atoms): 8 to 31 s each on 8 vCPUs (AMD EPYC).", "r²SCAN+rVV10 relaxation of a molecule in our DFT code, with the learned potential OrbMol-v2 choosing the steps, 4 runs (2 to 12 atoms): 13 to 24 s each on 16 vCPUs (AMD EPYC).", "r²SCAN+rVV10 single point of a molecule in our DFT code, with a search for lower electronic states, 4 runs (2 to 12 atoms): 32 to 60 s each on 8 vCPUs (AMD EPYC, Intel Xeon).", "rev-vdW-DF2 single point of a molecule in our DFT code, with a search for lower electronic states, 4 runs (2 to 12 atoms): 18 to 41 s each on 8 vCPUs (AMD EPYC, Intel Xeon).", "RPBE single point of a molecule in our DFT code, with a search for lower electronic states, 4 runs (2 to 12 atoms): 9 to 25 s each on 8 vCPUs (AMD EPYC, Intel Xeon).", "HSE06-D3(BJ) single point of a molecule in our DFT code, with a search for lower electronic states, 3 runs (2 to 4 atoms): 17 to 23 s each on 8 vCPUs (AMD EPYC).", "ωB97M-V single point of a molecule in our DFT code, with a search for lower electronic states, 3 runs (2 to 4 atoms): 60 to 68 s each on 8 vCPUs (AMD EPYC).", "ωB97M-V single point in our DFT code, with a search for lower electronic states (122 atoms): 35 s on one H100.", "HSE06-D3(BJ) single point of a molecule in our DFT code, with a search for lower electronic states (12 atoms): 89 s on 16 vCPUs (Intel Xeon).", "ωB97M-V single point of a molecule in our DFT code, with a search for lower electronic states (12 atoms): 117 s on 16 vCPUs (Intel Xeon).", "HSE06-D3(BJ) single point in our DFT code, with a search for lower electronic states (122 atoms): 21 s on one H100.", "r²SCAN+rVV10 single point of the bulk crystal in our DFT code, with a search for lower electronic states (10 atoms): 12 s on 16 vCPUs (AMD EPYC).", "rev-vdW-DF2 single point of the bulk crystal in our DFT code, with a search for lower electronic states (10 atoms): 10 s on 16 vCPUs (AMD EPYC).", "RPBE single point of the bulk crystal in our DFT code, with a search for lower electronic states (10 atoms): 10 s on 16 vCPUs (AMD EPYC).", "HSE06-D3(BJ) single point of the bulk crystal in our DFT code, with a search for lower electronic states (10 atoms): 19 s on one H100.", "ωB97M-V single point of the bulk crystal in our DFT code, with a search for lower electronic states (10 atoms): 25 s on one H100."]}